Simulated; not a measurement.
{"formula": "C12H10N2O5Pb", "space_group": "Cc", "property": "effective masses", "method": {"name": "r²SCAN+rVV10 without spin–orbit coupling or phonons, as the bare bands' conductivity masses, averaged over each edge's carriers at 300 K", "program": "The DFT code and BoltzTraP2 26.3.1"}, "notes": ["A carrier's mass is the harmonic mean over directions.", "The distance to the next band is the least at one k-point, among the states within 0.1 eV of the edge.", "A density-of-states mass gives the effective density of states at 300 K, and can lie under the conductivity mass where a band isn't parabolic.", "Spin–orbit coupling on its heavy atoms can change the masses markedly.", "Coordinates of k are in the reciprocal axes of the conventional cell.", "The remaining notes are on the crystal's structure and ground state.", "The gap in r²SCAN+rVV10 is typically 20 to 30% too narrow, by our tests."], "caution": "Some of these results are doubtful; see the notes after them.", "values": {"electron_mass_mₑ": 8.0, "electron_masses_by_direction_mₑ": {"at 4° from [10−1]": 3.8, "at 23° from the normal to the ab plane": 16, "along b": 19}, "electron_density_of_states_mass_mₑ": 8.6, "effective_density_of_conduction_states_at_300_K_per_cm3": 6.4e+20, "conduction_bottom_at": "near k = (0.6, 0, −0.5)", "distance_to_the_next_conduction_band_eV": 0.0, "hole_mass_mₑ": 9.6, "hole_masses_by_direction_mₑ": {"at 2° from [10−1]": 5.9, "at 25° from [101]": 13, "along b": 15}, "hole_density_of_states_mass_mₑ": 8.0, "effective_density_of_valence_states_at_300_K_per_cm3": 5.7e+20, "valence_top_at": "near k = (0.51, 1, −0.37)", "distance_to_the_next_valence_band_eV": 0.0}, "structure": {"cell": {"a": 10.521, "b": 18.333, "c": 7.085, "beta": 111.18}, "sites": [["N", "4a", 0, 0.0209, 0], ["N", "4a", -0.0217, 0.3271, 0.5323], ["H", "4a", 0.018, 0.1331, 1.003], ["H", "4a", 0.0233, 0.2685, 0.7965], ["H", "4a", 0.0787, 0.2905, 0.1437], ["H", "4a", 0.1435, 0.0199, 0.702], ["H", "4a", 0.1647, 0.1766, 0.7078], ["H", "4a", 0.2297, 0.0787, 0.6473], ["H", "4a", 0.2306, 0.4217, 0.7109], ["H", "4a", 0.2899, 0.3463, 0.2343], ["H", "4a", 0.4654, 0.4103, 0.9709], ["H", "4a", 0.4453, 0.1208, 0.7603], ["Pb", "4a", 0.3646, 0.0718, 0.165], ["C", "4a", -0.0065, 0.3329, 0.3536], ["C", "4a", 0.038, 0.2712, 0.653], ["C", "4a", 0.0682, 0.2832, 0.2888], ["C", "4a", 0.1036, 0.4532, 0.0427], ["C", "4a", 0.1168, 0.2198, 0.6021], ["C", "4a", 0.1328, 0.2258, 0.4158], ["C", "4a", 0.2182, 0.1729, 0.3497], ["C", "4a", 0.2416, 0.4613, 0.2056], ["C", "4a", 0.2919, 0.4695, 0.772], ["C", "4a", 0.324, 0.401, 0.287], ["C", "4a", 0.4219, 0.4635, 0.917], ["C", "4a", 0.4512, 0.4125, 0.4349], ["O", "4a", 0.0244, 0.4927, 0.5022], ["O", "4a", 0.0751, 0.3932, 0.9492], ["O", "4a", 0.2206, 0.0535, 0.7649], ["O", "4a", 0.2495, 0.1905, 0.2001], ["O", "4a", 0.2535, 0.1134, 0.4437]], "relaxed_in": "r²SCAN+rVV10", "starting_structure": "a measured one from the Crystallography Open Database"}, "ground_state": {"method": "r²SCAN+rVV10", "program": "dft", "energy_above_hull_meV_per_atom": 186, "magnetic_order": "none"}, "notes_on_the_results": {"on_the_method": {"known_error": "We have no test on bands as narrow as its electrons' and holes', whose masses depend strongly on the functional, and whose real carriers often hop as small polarons."}}, "run_times": {"this_property": ["r²SCAN+rVV10 single point with band energies, 6 runs (60 atoms, 20 k-points): from 18 s (bands at 2 k-points) to 2.7 min (bands at 320 k-points) on 16 vCPUs (AMD EPYC), summing to 8.8 min.", "BoltzTraP2, band interpolation and Boltzmann transport (60 atoms, 6 bands, 301 irreducible k-points): 4 s on 4 vCPUs (Intel Xeon).", "Together these used 2.3 vCPU-hours."]}}